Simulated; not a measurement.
{"formula": "MgSiP2", "space_group": "I-42d", "property": "point defect", "of": {"defect": "Si on Mg's site"}, "method": {"name": "HSE06 supercell at one k-point, with the atoms held where r²SCAN left them after a search in PBEsol, and corrected for its size", "program": "VASP 6.6.1, with our DFT code for the band gap and the permittivities, and pydefect 0.10.1 for the correction", "known_error": "This sort of defect wasn't checked systematically, but donors' levels deeper than 0.1 eV were 0.3 eV from measured ones on average, and anion vacancies' 0.5 eV."}, "notes": ["Charges from +2 to 0 were calculated, in a supercell of 48 atoms whose images lie 10.4 Å apart. There, at one mean-value k-point, away from Γ, VASP relaxed nine defect structures with PBEsol, and then, with r²SCAN, the best at each charge that the defect held. A relaxation stops, often at its first step in the second functional, once it is predicted to gain under 4 meV more in the first or 8 meV in the second, and that gain is counted. One that runs out of steps may have up to 50 meV left. The size correction (after Kumagai and Oba) uses a static permittivity of 10.0 to 10.4 by axis.", "Only the nearest neighbours are listed, so longer bonds may be left out.", "The remaining notes are on the crystal's structure and ground state.", "The gap in r²SCAN is typically 20 to 30% too narrow, by our tests."], "caution": "Some of these results are doubtful; see the notes after them.", "structure": {"cell": {"a": 5.722, "c": 10.192}, "sites": [["Mg", "4a", 0, 0, 0], ["Si", "4b", 0, 0, 0.5], ["P", "8d", 0.2927, 0.25, 0.125]], "relaxed_in": "r²SCAN", "starting_structure": "a calculated one from the Open Quantum Materials Database"}, "values": {"host_band_gap_eV": 2.0, "stable_charges": [2, 1, 0], "further_charges_may_be_stable": true, "transition_levels": [{"charges": "+2/+1", "above_valence_band_eV": 1.32, "below_conduction_band_eV": 0.68}, {"charges": "+1/0", "above_valence_band_eV": 1.62, "below_conduction_band_eV": 0.38}]}, "ground_state": {"method": "r²SCAN", "program": "our DFT code", "energy_above_hull_meV_per_atom": 0, "magnetic_order": "none"}, "notes_on_the_results": {"notes": ["VASP then ran HSE06 on three of the defect's structures and on the perfect cell, with the atoms held. Those are the states that were stable in r²SCAN or might become so, and the hybrid hasn't tested any other charge. The valence-band top is the perfect cell's highest level, moved by r²SCAN's step from its k-point to the true top, and the gap of 2.0 eV is HSE06's by our DFT code.", "As the Fermi level rises through the gap, the defect's charge goes from +2 to +1, then 0. (+2/+1) lies 1.32 eV above the valence-band top and 0.68 eV below the conduction-band bottom. (+1/0) lies 1.62 eV above the valence-band top and 0.38 eV below the conduction-band bottom. No negative state was found to be stable in the gap.", "Counting from the valence-band top, the study from r²SCAN's energies, in the same gap, has (+2/+1) at 1.27 eV; (+1/0) at 1.64 eV.", "At a charge of +2, it has 4 P at 2.35 Å, where Mg had 4 P at 2.54 Å. At a charge of +1, with one unpaired electron and 62% of the atoms' spin on one Si and two P, it has 4 P at 2.37 Å, where Mg had 4 P at 2.54 Å. At a charge of 0, it has 4 P at 2.38 to 2.44 Å, where Mg had 4 P at 2.54 Å, and lies 0.3 Å off the site.", "No run was made at a negative charge, since the search stops where PBEsol shows no level of the defect's own for more electrons, so such a state isn't ruled out."]}, "run_times": {"this_property": ["Our DFT code, r²SCAN single point (8 atoms, 75 k-points): 5 s on 4 vCPUs (AMD EPYC).", "Our DFT code, HSE06 single point with band energies (8 atoms, 75 k-points, bands at 4 k-points): 31 s on 16 vCPUs (AMD EPYC).", "Our DFT code, r²SCAN single point with band energies (8 atoms, 5×5×5 k-mesh, bands at 4 k-points): 7 s on 4 vCPUs (AMD EPYC).", "Our DFT code, r²SCAN DFPT Γ-point phonons, permittivity and Born charges with their ground state (8 atoms, 5×5×5 k-mesh, 5×5×5 k-mesh for the density and further k-points of its own for the field's response): 1.8 min on 4 vCPUs (Intel Xeon).", "pydefect, finite-size charge corrections, 8 runs: 2 s each on 4 vCPUs, summing to 16 s.", "Its runs, timed or not, include those on the perfect crystal, and the semilocal search for the defect's structures."]}}